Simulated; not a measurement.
{"material": "amorphous B₄₂Si₃₀C₂₁H₇ at 2.500 g/cm³", "nominal_atomic_percent": {"B": 42.0, "C": 21.0, "H": 7.0, "Si": 30.0}, "how_its_cells_were_made": "Learned potentials (NEPs) cooled 6 melts of about 104 atoms (starting temperature 2700 to 3500 K) at 6 to 120 K/ps, at the stated density. Of several coolings of each, the amorphous one of lowest energy was annealed by the learned potential PET-MAD. The amorphous ones were 3 from NEP89 and 3 from the NEP fitted to PBEsol. VASP, in r²SCAN+rVV10 without spin, then relaxed each glass's atoms at 0 K. Springs hindered gas molecules from forming while it was hot. The density is an input. So fast a quench leaves far more dangling bonds than a real film has, and the composition may really crystallise or unmix.", "cell": "Number 1 of 6. One cell's values scatter about the glass's.", "atoms_in_the_cell": {"B": 43, "C": 22, "H": 7, "Si": 31}, "structure": {"method": "A learned potential's quench, last relaxed in r²SCAN+rVV10 by our DFT code.", "cubic_cell_side_angstrom": 10.219, "positions_angstrom": {"B": [[9.91, 7.8, 9.44], [8.78, 8.64, 0.23], [3.76, 6.64, 8.69], [5.35, 7.49, 9.33], [8.63, 6.78, 9.98], [6.96, 4.36, 8.88], [8.37, 6.34, 6.99], [0.48, 10.16, 7.78], [2.39, 7.85, 8.15], [2.53, 1.35, 9.94], [9.54, 6.36, 8.44], [8.71, 8.1, 6.42], [9.31, 3.14, 2.25], [0.55, 4.05, 5.64], [0.09, 8.81, 6.6], [6.68, 6.5, 5.5], [1.19, 4.03, 2.39], [9.74, 5.8, 2.74], [7.07, 0.18, 6.3], [5.25, 0.09, 5.97], [1.81, 10.0, 0.18], [2.39, 4.27, 5.88], [0.69, 8.42, 8.2], [7.12, 7.6, 7.05], [4.07, 8.27, 8.12], [6.45, 4.73, 5.52], [1.47, 7.78, 6.71], [0.74, 5.39, 8.66], [5.94, 9.09, 7.3], [3.28, 1.91, 7.06], [3.44, 5.54, 5.27], [6.46, 9.92, 4.57], [5.05, 5.77, 5.96], [1.95, 9.62, 8.68], [9.59, 8.74, 4.96], [5.48, 7.4, 6.31], [9.97, 0.19, 4.54], [3.19, 0.48, 3.36], [2.89, 8.94, 6.9], [1.57, 3.47, 4.11], [4.5, 8.76, 6.31], [2.27, 0.51, 7.34], [7.68, 9.19, 7.27]], "C": [[5.56, 3.67, 8.68], [7.86, 5.37, 5.8], [6.26, 2.74, 1.43], [4.02, 1.38, 10.19], [7.54, 1.76, 6.55], [5.24, 9.0, 8.73], [5.33, 9.73, 1.4], [0.18, 2.94, 6.82], [6.13, 3.57, 4.54], [4.29, 1.66, 3.27], [8.29, 3.58, 9.26], [8.99, 9.02, 1.72], [7.18, 0.76, 3.6], [2.95, 3.48, 7.22], [8.57, 3.35, 3.58], [9.17, 1.78, 1.39], [10.01, 4.49, 1.72], [6.85, 1.07, 9.29], [9.71, 0.85, 8.67], [1.59, 2.6, 9.85], [4.66, 1.55, 6.39], [3.17, 3.89, 4.52]], "H": [[3.49, 4.46, 3.64], [10.16, 7.88, 4.24], [6.82, 5.3, 2.35], [2.47, 10.02, 6.25], [9.26, 0.91, 5.24], [4.35, 5.25, 1.85], [3.9, 2.47, 2.62]], "Si": [[2.54, 3.86, 0.75], [8.17, 7.28, 1.99], [3.73, 6.63, 1.75], [1.23, 5.82, 6.57], [5.66, 7.88, 1.21], [0.95, 7.24, 2.9], [2.34, 5.99, 9.97], [3.08, 7.09, 3.95], [6.05, 2.08, 7.69], [0.58, 8.69, 1.05], [6.84, 3.88, 2.83], [4.78, 3.06, 0.21], [4.26, 9.22, 4.29], [7.51, 2.3, 4.7], [9.24, 4.85, 4.53], [4.57, 2.67, 4.78], [1.38, 3.51, 8.22], [5.37, 0.17, 9.88], [8.21, 10.02, 8.95], [9.52, 4.84, 10.07], [5.83, 1.11, 2.39], [8.92, 2.36, 7.77], [4.31, 4.75, 7.72], [8.78, 0.4, 2.64], [7.64, 2.29, 0.26], [0.28, 1.37, 0.07], [1.46, 1.29, 3.95], [7.42, 8.15, 4.54], [0.73, 1.26, 6.2], [3.42, 0.05, 1.4], [7.05, 6.39, 8.81]]}}, "density": {"method": "It's an input.", "g_per_cm3": 2.5}, "pressure": {"method": "The static pressure at that density, in r²SCAN+rVV10 by our DFT code.", "known_error": "It was within 1.5 GPa of VASP's in 19 films. It depends on the quench, and isn't a prediction of a deposited film's stress.", "gpa": -4.7}, "thermal_conductivity": {"method": "Calculated by the harmonic theory of Allen and Feldman, in r²SCAN+rVV10 without spin, by our plane-wave PAW DFT code. That relaxed the cell's atoms again at its volume, to 0.003 eV/Å, and found its force constants by perturbation theory, at 500 eV and the k-point (¼, ¼, ¼). They were interpolated to 4×4×4 wavevectors. The long-ranged forces of the Born charges are left out in this cell, where the filled and empty levels at that k-point, which may be a defect's, lie within 0.5 eV, and the levels there are smeared by 0.05 eV. A mode's diffusivity sums its couplings to the others by the heat flux, and we gave that sum's delta function a Gaussian's standard deviation of 1.7 meV, which is four spacings of the lower half of the modes. The modes have Bose–Einstein statistics, and the structure is frozen at every temperature. Anharmonicity, the long free paths of sound waves, any electrons' heat and a film's interfaces are left out.", "known_error": "It failed its check, and can read far too low. For 17 films of silicon nitride, silicon and carbon at room temperature, it gave a median 0.7 of the measured value, and 0.4 to 1.0 for eight in ten. It told them apart no better than one constant does. Hydrogenated silicon came out at a third of the measured value, and a bulk diamond-like carbon at under a tenth. Three carbon films read 0.8 to 1.5 at room temperature, and 0.4 to 0.9 at 100 K.", "cautions": ["Some of these results are doubtful; see the notes after them."], "at_300_k_w_per_m_k": 1.07, "along_x_y_and_z_at_300_k_w_per_m_k": [1.16, 1.04, 1.01], "by_temperature_w_per_m_k": {"100 K": 0.439, "150 K": 0.684, "200 K": 0.861, "250 K": 0.984, "300 K": 1.07, "400 K": 1.18, "500 K": 1.24, "600 K": 1.27}, "notes_on_the_results": {"cautions": ["In this cell, halving or doubling the Gaussian changes the value at 100 K by 21%."]}}, "run_times": ["r²SCAN+rVV10 relaxation, perturbation theory and Allen–Feldman sums in our DFT code (103 atoms): 347 s on 16 vCPUs (AMD EPYC)."]}